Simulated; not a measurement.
{"formula": "Ir2ZrGe", "space_group": "Cmcm", "property": "orbital make-up of the electronic states", "method": {"name": "r²SCAN, with Löwdin's projections of the states", "program": "our DFT code", "known_error": "In our tests on 61 crystals, our DFT code and VASP agreed within 0.05 eV on a centre and 1 point on a share nine times in ten, but another choice of orbitals often changes a share by 10 to 60% of itself, and typically moves a centre by 0.1 eV, or by 0.3 for an early metal's d and 0.7 for a metal's p."}, "notes": ["Our DFT code projects the states on free atoms' orbitals, made orthogonal by Löwdin's method, and our own script averages over energy, so counts and shares are approximate.", "A shell's centre is the mean energy of the middle 80% of its filled states, over all its element's atoms, and its marks are the means around their 10% and 90% points. Its count includes its share of the bonds, so a formally empty shell has one too.", "Energies are from the Fermi level, and states are counted down to −12 eV, or −17 for Zr 4d, Ge 4s and Ge 4p. A shell may have gaps between its marks, so its centre is a mean and needn't be a level. Weight in a distant band can pull a mark far out, and the centre too.", "Densities of states are of both spins, and are converged to about 5%, except beside narrow peaks and in dips. Those at the Fermi level are averaged over about 0.1 eV, so beside a steep edge they take in its tail.", "The rest of the states lies in shells that aren't named, such as most elements' outer s, or in no orbital, as between the atoms. Most metals' empty p shells aren't projected on, so their neighbours' counts and shares take in part of that weight.", "These states are calculated without spin–orbit coupling, which would split Ir 5d."], "values": {"filled_shells": {"Ir 5d": {"electrons_per_atom": 8.0, "centre_eV": -2.94, "lower_mark_eV": -5.3, "upper_mark_eV": -0.7}, "Zr 4d": {"electrons_per_atom": 3.0, "centre_eV": -2.73, "lower_mark_eV": -6.1, "upper_mark_eV": -0.5}, "Ge 4s": {"electrons_per_atom": 1.4, "centre_eV": -9.98, "lower_mark_eV": -11.3, "upper_mark_eV": -3.5}, "Ge 4p": {"electrons_per_atom": 2.9, "centre_eV": -4.65, "lower_mark_eV": -6.8, "upper_mark_eV": -1.4}}, "states_at_the_fermi_level_per_eV_per_atom": 0.62, "mean_states_per_eV_per_atom_in_ranges_from_the_fermi_level": {"−1.5 to 0 eV": 0.88, "−0.3 to 0 eV": 0.63, "0 to 0.3 eV": 0.46, "0 to 1.5 eV": 0.36}, "shares_at_the_fermi_level_percent": {"Ir 5d": 64, "Zr 4d": 18, "Ge 4p": 8, "Ge 4s": 2, "the rest": 7}, "states_at_the_fermi_level_per_eV_per_atom_of_its_element": {"Ir 5d": 0.79, "Zr 4d": 0.46, "Ge 4s": 0.045, "Ge 4p": 0.21}}, "structure": {"cell": {"a": 3.682, "b": 9.993, "c": 7.052}, "sites": [["Ir", "8f", 0, 0.1321, 0.0484], ["Zr", "4c", 0, 0.4514, 0.25], ["Ge", "4c", 0, 0.7334, 0.25]], "relaxed_in": "r²SCAN", "starting_structure": "a calculated one from the Alexandria database"}, "ground_state": {"method": "r²SCAN", "program": "our DFT code", "energy_above_hull_meV_per_atom": 97, "magnetic_order": "none"}, "notes_on_the_results": {"notes": ["Within 1.5 eV of the Fermi level the density of states, per eV and atom and averaged over about 0.1 eV, is highest (1.08) at −0.60 eV. Within 1.5 eV of the Fermi level it is lowest (0.26) at +0.95 eV."]}, "run_times": {"this_property": ["Our DFT code, r²SCAN single point with density of states (8 atoms, 500 k-points, 3,610-point k-mesh for the density of states): 43 s on 16 vCPUs (Intel Xeon)."]}}